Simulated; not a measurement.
{"formula": "Sc2O3", "space_group": "Ia-3", "property": "relaxed structure and ground state", "method": {"name": "optB88-vdW", "program": "VASP 6.6.1", "in_general": "The crystal is relaxed with density functional theory in VASP, a plane-wave PAW code, using optB88-vdW, a nonlocal van der Waals functional, with spin. DFT starts from a learned potential's guess (PET-MAD or PET-OMat) where that lies near the starting structure, and from the starting structure too where the guess goes far. A few collinear magnetic orders are tried wherever a moment survives, and the relaxation keeps the starting symmetry unless such an order lowers it. All this is at 0 K, for perfectly ordered crystals, without zero-point energy, spin–orbit coupling or a Hubbard U. VASP gives the energies, forces and stresses, and our own optimiser moves the atoms and the cell, with the stress corrected for the finite cutoff."}, "structure": {"cell": {"a": 9.858}, "sites": [["Sc", "8a", 0, 0, 0], ["Sc", "24d", 0.2858, 0, 0.25], ["O", "48e", 0.0954, 0.1418, 0.631]], "relaxed_in": "optB88-vdW", "starting_structure": "a measured one from the Crystallography Open Database", "before_relaxation": {"space_group": "Ia-3", "cell": {"a": 9.835}, "sites": [["Sc", "8a", 0, 0, 0], ["Sc", "24d", 0.2849, 0, 0.25], ["O", "48e", 0.0954, 0.1412, 0.6313]]}}, "values": {"volume_Å3_per_atom": 11.97, "density_g_per_cm3": 3.82, "formation_energy_eV_per_atom": -3.865, "band_gap_eV": 3.89, "least_direct_gap_eV": 3.89, "magnetic_order": "none"}, "measured": ["Measured at an unlisted temperature: a = 9.835 Å (Crystal Growth & Design, 2010; COD 4501808). The relaxed volume is 0.7% larger. In the measured cell, the relaxed fractional coordinates put every atom within 0.01 Å of its measured place."], "notes_on_the_results": {"notes": ["Relaxed Sc₂O₃: space group Ia-3, 40 atoms in the primitive cell, 11.97 Å³ per atom, 3.82 g/cm³", "Neighbours: Sc1 has 6 O at 2.12 Å [ScO₆ octahedron, angles 81 to 99°]. Sc2 has 6 O (2 at 2.09, 2 at 2.12 and 2 at 2.17 Å). O has 4 Sc (1 at 2.09, 2 at 2.12 and 1 at 2.17 Å). The shortest Sc–Sc distance is 3.25 Å.", "Formation energy: −3.865 eV per atom, from hcp Sc (space group P6_3/mmc) and O₂ molecules.", "Magnetism: no moments survive from a start with parallel spins.", "Band gap (optB88-vdW): 3.89 eV, direct, at Γ."]}, "run_times": {"this_calculation": ["The learned potential PET-MAD, first guess at the structure, which DFT may not use (40 atoms): 12 s on 4 vCPUs (AMD EPYC).", "VASP, optB88-vdW single point, 2 runs (40 atoms): 3.3 min (3×3×3 k-mesh, spin-polarised, light settings) and 4.0 min (4×4×4 k-mesh) on 32 vCPUs.", "The learned potential PET-OMat, finite-difference Hessian to precondition DFT's relaxation (40 atoms): 13 s on 4 vCPUs (AMD EPYC).", "VASP, optB88-vdW relaxation (40 atoms, 3×3×3 k-mesh, 3 steps): 5.7 min on 32 vCPUs (AMD EPYC).", "VASP, optB88-vdW single point with band energies (40 atoms, 3×3×3 k-mesh, bands at 27 k-points): 11 min on 32 vCPUs (AMD EPYC).", "Together these used 13 vCPU-hours."]}}